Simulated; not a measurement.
{"formula": "Cd8Te7Se", "space_group": "F-43m", "property": "relaxed structure and formation energy", "method": {"name": "r²SCAN+rVV10", "program": "dft", "known_error": "On compounds with a large volume per atom in our tests, it missed measured formation enthalpies by 0.06 eV per atom and volumes by 1.7% on average. Its competing phases and elements may have used one too. Put on one zero, their energies agreed within 0.13 meV per atom in nine of ten, but about one magnetic run in fifty ended in another state."}, "notes": ["A learned potential took the relaxation's first steps, and DFT finished it. No distortion of lower symmetry was looked for, except any that an order of spins or orbitals brings, so the crystal may be unstable against one.", "The values with spin–orbit coupling rest on a further run, with no atom moved. All the others leave it out.", "The hull is built from a list of measured and predicted phases of these elements, in the same method. Most of those were relaxed by a learned potential and then loosely by DFT, which in a few left the potential's cell as it was.", "A label such as Cd1 counts that element's sites, in the structure's order.", "The formation energy is relative to hcp Cd, trigonal Te and trigonal Se.", "Our list of phases has no other structure of this formula, so none was compared.", "Without spin–orbit coupling, a narrow gap in r²SCAN+rVV10 of a compound of Sb, Te, Hg or Tl can be too wide as well as too narrow.", "With spin–orbit coupling a gap in r²SCAN+rVV10 is usually too narrow, so it needn't be nearer the real one than the gap without."], "caution": "Some of these results are doubtful; see the notes after them.", "values": {"formation_energy_eV_per_atom": -0.536, "energy_above_hull_meV_per_atom": 7, "cohesive_energy_eV_per_atom": 2.46, "band_gap_eV": 0.98, "density_g_per_cm3": 5.75, "volume_Å3_per_atom": 33.79, "magnetic_order": "none", "formation_energy_with_spin_orbit_eV_per_atom": -0.529, "band_gap_with_spin_orbit_eV": 0.73, "dimensions_of_bonding": 3, "is_polar": false, "nearest_neighbours_Å": {"Cd–Se": 2.69, "Cd–Te": 2.81}, "neighbours": {"Cd1": "4 Te at 2.81 Å [CdTe₄ tetrahedron]", "Cd2": "1 Se at 2.69 Å and 3 Te at 2.83 Å [CdSeTe₃ tetrahedron]", "Te1": "4 Cd at 2.81 Å", "Te2": "4 Cd (2 at 2.81 and 2 at 2.83 Å)", "Se": "4 Cd at 2.69 Å"}, "lowest_mixture_of_other_formulas": [{"formula": "CdTe", "space_group": "F-43m", "share_of_atoms": 0.875, "formation_energy_eV_per_atom": -0.517, "structure_is_from": "the Materials Project"}, {"formula": "CdSe", "space_group": "P6_3mc", "share_of_atoms": 0.125, "formation_energy_eV_per_atom": -0.726, "structure_is_from": "the Materials Project"}], "energy_above_that_mixture_meV_per_atom": 7}, "structure": {"cell": {"a": 12.931}, "sites": [["Cd", "16e", 0.1254, 0.1254, 0.1254], ["Cd", "16e", 0.6201, 0.6201, 0.6201], ["Te", "4a", 0, 0, 0], ["Te", "24g", 0.5011, 0.25, 0.25], ["Se", "4b", 0.5, 0.5, 0.5]], "relaxed_in": "r²SCAN+rVV10", "before_relaxation": {"source": "an ordered model of a disordered alloy, made by putting other elements into a structure from the Materials Project or the Crystallography Open Database and relaxing it with the learned potential PET-OMat", "space_group": "F-43m", "cell": {"a": 13.151}, "sites": [["Cd", "16e", 0.1255, 0.1255, 0.1255], ["Cd", "16e", 0.6202, 0.6202, 0.6202], ["Te", "4a", 0, 0, 0], ["Te", "24g", 0.501, 0.25, 0.25], ["Se", "4b", 0.5, 0.5, 0.5]]}}, "notes_on_the_results": {"notes": ["Through its 4 Te, Cd1 shares corners with 12 Cd (Cd–Te–Cd 108 to 109°). Through its 3 Te and 1 Se, Cd2 shares corners with 12 Cd (Cd–Se/Te–Cd 108 to 114°).", "No moments survive from a start with parallel spins.", "Whether the band gap is direct is left open, since the calculated cell is nearly 8 copies of a smaller one, whose bands it folds together.", "Its band edges weren't searched for again with spin–orbit coupling, so its gap with that may be too wide."]}, "run_times": {"relaxation_and_ground_state": ["The learned potential PET-MAD, first guess at the structure, which DFT may not use (16 atoms): 13 s on 4 vCPUs (Intel Xeon).", "r²SCAN+rVV10 single point, 3 runs (16 atoms): from 16 s (16 k-points, spin-polarised) to 24 s (4×4×4 k-mesh) on 4 vCPUs (AMD EPYC), summing to 58 s.", "r²SCAN+rVV10 relaxation (16 atoms, 4×4×4 k-mesh, 5 steps): 16 s on 16 vCPUs (AMD EPYC).", "r²SCAN+rVV10 single point with band energies (16 atoms, 4×4×4 k-mesh, bands at 20 k-points): 15 s on 16 vCPUs (AMD EPYC).", "r²SCAN+rVV10 single point with band energies (16 atoms, 4×4×4 k-mesh, bands at 2 k-points): 17 s on 4 vCPUs (AMD EPYC).", "r²SCAN+rVV10+SOC single point with band energies (16 atoms, 3×3×3 k-mesh, bands at 5 k-points): 26 s on 16 vCPUs (AMD EPYC).", "Together these used 21 vCPU-minutes."]}}